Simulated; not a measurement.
{"formula": "LaSn3", "space_group": "Pm-3m", "property": "vacancy", "of": {"defect": "La vacancy", "charge": 0}, "method": {"name": "r²SCAN supercell, relaxed in a fixed cell", "program": "dft", "known_error": "In 25 pure metals the vacancy's energy was 0.3 eV from the measured one on average and up to 1.1 eV off; no alloy or metallic compound was checked, and of magnetic compounds only two oxides, whose O vacancies were 0.3 and 0.9 eV too high."}, "notes": ["It is in a supercell of 48 atoms that repeats every 11.8 Å.", "Its cell was run without spin, so no moment was looked for.", "In the compound the chemical potential of La is at most its element's, and wherever it is lower, the vacancy costs less by as much.", "The values leave out spin–orbit coupling.", "The remaining notes are on the crystal's structure and ground state.", "r²SCAN puts grey tin, the reference for Sn, about 0.1 eV per atom too far below white tin, the metal (against the real difference in Mehl et al., arXiv:2010.07168). So a metal's formation energy can be about 0.1 eV too high for each Sn atom, as our fit to measured intermetallics also finds, with a wide scatter. That changes its energy above the hull only where elemental Sn is a competing phase."], "structure": {"cell": {"a": 4.801}, "sites": [["La", "1a", 0, 0, 0], ["Sn", "3c", 0, 0.5, 0.5]], "relaxed_in": "r²SCAN", "starting_structure": "a measured one from the Crystallography Open Database"}, "values": {"formation_energy_with_its_atom_put_in_its_element_eV": 2.74, "the_same_with_no_atom_moved_eV": 3.33, "element_as": "double hcp La (space group P6_3/mmc)", "change_of_net_moment_muB": null}, "ground_state": {"method": "r²SCAN", "program": "dft", "energy_above_hull_meV_per_atom": 3, "magnetic_order": "none"}, "notes_on_the_results": {"notes": ["Relaxing moves the nearest atoms: 12 Sn by 0.19 Å inwards on average.", "A learned potential (PET-OMat) gave DFT its first guess, and found no other low minimum by pushing the atoms around this vacancy."]}, "run_times": {"this_property": ["The learned potential PET-OMat, relaxations of a supercell with a vacancy (47 atoms, 1 defect position): 29 s on 16 vCPUs (AMD EPYC).", "r²SCAN relaxation in a fixed cell, 2 runs (18 k-points, 4 steps): 34 s (48 atoms) and 41 s (47 atoms) on 16 vCPUs (AMD EPYC).", "r²SCAN single point, 2 runs (4 atoms): 7 s (216 k-points) and 19 s (1,500 k-points) on 4 vCPUs (AMD EPYC).", "r²SCAN single point, 2 runs (47 atoms): 20 s (18 k-points) and 85 s (5×5×5 k-mesh) on 16 vCPUs (AMD EPYC).", "Together these used 57 vCPU-minutes.", "Its runs, timed or not, include those on the perfect crystal, but not any shared ones behind its element's energy."]}}